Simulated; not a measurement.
{"formula": "CaGeO3", "space_group": "Pnma", "property": "the elastic constants, and the bulk, shear and Young's moduli", "method": {"name": "small strains, starting from the crystal as relaxed in RPBE", "program": "our DFT code", "run_in": "RPBE", "as_run": ["Our DFT code strained the relaxed crystal, in RPBE."], "in_general": "The cell is strained slightly along each independent direction, its atoms are relaxed, and the elastic constants are read from the stresses, in the ground state's own method and magnetic order. The moduli are Hill's means for a dense polycrystal at 0 K. They say how a perfect crystal gives at first, and nothing of when it yields or breaks. Our DFT code, VASP or ABINIT gives the forces and stresses, and our own scripts fit the constants to them. Outside our DFT code they also relax the atoms, and they correct VASP's stress for its cutoff."}, "notes": ["Our DFT code strained the relaxed crystal, in RPBE."], "structure": {"cell": {"a": 5.423, "b": 7.619, "c": 5.377}, "sites": [["Ca", "4c", 0.0402, 0.25, 0.4916], ["Ge", "4a", 0, 0, 0], ["O", "4c", 0.4831, 0.25, 0.5743], ["O", "8d", 0.2121, 0.5387, 0.7102]], "relaxed_in": "RPBE", "starting_structure": "a calculated one from the Materials Project"}, "values": {"bulk_modulus_in_GPa": 151, "shear_modulus_in_GPa": 93, "Young's_modulus_in_GPa": 232}, "notes_on_the_results": {"notes": ["Elastic constants in GPa (atoms relaxed under strains of about 1%, x along a and y in the plane of a and b): C₁₁ = 264, C₁₂ = 94.2, C₁₃ = 83.1, C₂₂ = 260, C₂₃ = 103, C₃₃ = 271, C₄₄ = 103, C₅₅ = 77.7, C₆₆ = 121.", "A polycrystal, by Hill's mean: bulk modulus 151 GPa, shear modulus 93.3 GPa, Young's modulus 232 GPa, Poisson's ratio 0.24."]}, "run_times": {"this_calculation": ["Our DFT code, RPBE relaxation in a fixed cell for the elastic constants, 7 runs (20 atoms, 90 k-points): from 6 s (1 step) to 20 s (3 steps) on 16 vCPUs, summing to 87 s."]}}